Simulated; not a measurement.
{"formula": "YAg3", "space_group": "Pm-3n", "property": "relaxed structure and formation energy", "method": {"name": "r²SCAN", "program": "dft", "known_error": "On alloys and other crystals with few anions or none in our tests, it missed measured formation enthalpies by 0.05 eV per atom and volumes by 1.5% on average. Its competing phases and elements may have used any of our builds. Put on one zero, their energies agreed within 0.13 meV per atom in nine of ten, but about one magnetic run in fifty ended in another state."}, "notes": ["A learned potential took the relaxation's first steps, and DFT finished it. No distortion of lower symmetry was looked for, except any that an order of spins or orbitals brings, so the crystal may be unstable against one.", "The hull is built from a list of measured and predicted phases of these elements, in the same method. Most of those were relaxed by a learned potential and then loosely by DFT, which in a few left the potential's cell as it was.", "In our tests the cohesive energies of 22 transition metals missed by 0.4 eV per atom on average, and a compound carries its elements' errors in proportion.", "The states at the Fermi level are averaged over about 0.1 eV.", "The formation energy is relative to hcp Y (ferromagnetic in r²SCAN, unlike the real metal; the moments lower that metal by about 40 meV per Y atom) and fcc Ag."], "caution": "Some of these results are doubtful; see the notes after them.", "values": {"formation_energy_eV_per_atom": -0.233, "energy_above_hull_meV_per_atom": 29, "cohesive_energy_eV_per_atom": 3.41, "band_gap_eV": 0.0, "states_at_fermi_level_per_eV_per_atom": 0.05, "unenhanced_sommerfeld_coefficient_mJ_per_K2_per_mol_of_atoms": 0.12, "density_g_per_cm3": 8.56, "volume_Å3_per_atom": 20.02, "magnetic_order": "none", "dimensions_of_bonding": 3, "is_polar": false, "nearest_neighbours_Å": {"Ag–Ag": 2.72, "Y–Ag": 3.04}, "neighbours": {"Y": "12 Ag at 3.04 Å [icosahedron]", "Ag": "10 Ag (2 at 2.72 and 8 at 3.33 Å) and 4 Y at 3.04 Å"}, "lowest_mixture_of_other_formulas": [{"formula": "Y14Ag51", "space_group": "P-6", "share_of_atoms": 0.707, "formation_energy_eV_per_atom": -0.239, "structure_is_from": "the Materials Project"}, {"formula": "YAg2", "space_group": "I4/mmm", "share_of_atoms": 0.293, "formation_energy_eV_per_atom": -0.315, "structure_is_from": "the Materials Project"}], "energy_above_that_mixture_meV_per_atom": 29}, "structure": {"cell": {"a": 5.43}, "sites": [["Y", "2a", 0, 0, 0], ["Ag", "6c", 0.25, 0, 0.5]], "relaxed_in": "r²SCAN", "before_relaxation": {"source": "a calculated one from the Alexandria database", "space_group": "Pm-3n", "cell": {"a": 5.489}, "sites": [["Y", "2a", 0, 0, 0], ["Ag", "6c", 0.25, 0, 0.5]]}}, "notes_on_the_results": {"notes": ["In a separate calculation of its elastic constants at 0 K, a strain lowered the structure's energy, so it came out mechanically unstable. These values are for it undistorted.", "Another structure of this formula, one built by analogy with a form of YAu₃, in space group Pmmn, lies 17 meV per atom below the crystal. That structure has a formation energy of −0.250 eV per atom and 20.1 Å³ per atom, and is listed with 8 atoms in its primitive cell. On its own mesh of k-points, that structure's gap is zero in r²SCAN.", "No lower state came from starting with parallel spins.", "Its electrons could fill whole bands, but these overlap the next by at least 1.52 eV."]}, "run_times": {"relaxation_and_ground_state": ["The learned potential PET-MAD, first guess at the structure, which DFT may not use (8 atoms): 17 s on 4 vCPUs (AMD EPYC).", "r²SCAN single point, 5 runs (8 atoms): from 7 s (256 k-points, light settings) to 11 s (9×9×9 k-mesh) on 4 vCPUs (Intel Xeon), summing to 47 s.", "r²SCAN relaxation (8 atoms, 256 k-points, 5 steps): 12 s on 4 vCPUs (Intel Xeon).", "r²SCAN single point with band energies (8 atoms, 7×7×7 k-mesh, bands at 68 k-points): 16 s on 4 vCPUs (Intel Xeon).", "Together these used 6.1 vCPU-minutes."]}}